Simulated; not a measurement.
{"formula": "Ta3Cr2Ru", "space_group": "P4/mmm", "property": "optical response and colour of a metal", "method": {"name": "r²SCAN", "program": "dft", "known_error": "In our tests on 21 metals, its reflectance near 633 nm missed the measured one by 4 percentage points in the median, but by 19 to 28 in copper, TiN and AuAl₂, and in an earlier test by 38 in VN."}, "notes": ["The spectrum is that of independent particles, without local fields or spin–orbit coupling. The free electrons' damping isn't calculated, but taken as 0.1 eV. The transitions between bands are smeared by 0.1 eV, and their lifetimes, which would smooth peaks and dips, are left out.", "A reflectance is a flat surface's at normal incidence, and the colour is that of its mirror reflection in daylight. They and ε are means over polarisations. The film is free-standing and has that mean ε, and the sunlight is AM1.5G. The sphere is far smaller than the wavelength, and a value for a range is a mean over photon energy.", "These are the figures of the magnetic order that is given, and can change much with that order. The plasma energy and colour can be far off if the moments are false.", "The lowest plasmon is taken as the first energy at which ε₁ rises through zero with an ε₂ under 2, or under 5 if that zero is sharp. The strongest peak of energy loss can lie far higher. Over 8 eV ε₁ often grazes zero, so the plasmon can be many eV wide, and another zero could have counted. Its energy hasn't been tested against measurement.", "The remaining notes are on the crystal's structure and ground state.", "r²SCAN puts the magnetic metals Cr, Fe and Co too low in energy beside many of their compounds, so one that has been made can seem unstable, most of all where that element is among its competing phases.", "r²SCAN can give a metal moments that are too large, or that the real one lacks, and can choose the wrong order."], "structure": {"cell": {"a": 3.104, "c": 9.363}, "sites": [["Ta", "1a", 0, 0, 0], ["Ta", "2g", 0, 0, 0.3257], ["Cr", "2h", 0.5, 0.5, 0.1666], ["Ru", "1d", 0.5, 0.5, 0.5]], "relaxed_in": "r²SCAN", "starting_structure": "a calculated one from the Alexandria database"}, "values": {"unscreened_plasma_energy_of_free_electrons_eV": 4.87, "least_unscreened_plasma_energy_over_polarisations_eV": 4.26, "polarisation_of_plasmon_and_onset": "across c", "lowest_plasmon_eV": 16.56, "interband_onset_eV": null, "reflectance_percent": {"450 nm": 56, "550 nm": 57, "633 nm": 56, "650 nm": 56}, "permittivity_at_633_nm": {"ε1": 11, "ε2": 29}, "interband_ε2": {"0.5 eV": 42, "0.75 eV": 26, "1 eV": 19, "1.25 eV": 27, "1.5 eV": 28, "2 eV": 29, "3 eV": 25, "5 eV": 15}, "colour_CIELAB": {"L*": 80, "a*": -1, "b*": 0, "C*": 1}, "sunlight_absorbed_by_an_opaque_piece_percent": 42, "daylight_through_a_10_nm_film_percent": 14, "width_of_hyperbolic_range_eV": 0.0, "absorption_of_a_small_sphere_in_water_um2_per_um3": {"400 to 700 nm": 8.5, "700 to 1350 nm": 4.1}, "mean_interband_ε2_from_800_to_2500_nm": 27}, "ground_state": {"method": "r²SCAN", "program": "dft", "energy_above_hull_meV_per_atom": 39, "magnetic_order": "ferromagnetic"}, "notes_on_the_results": {"notes": ["The free electrons' plasma energy is 4.87 eV (5.1 across c and 4.3 along c). The plasmon is given for light polarised across c, where the crystal conducts best. That polarisation's ε₁ first rises through zero at 0.97 eV, but with an ε₂ of 21 that is too damped to count as a plasmon. The lowest zero that is sharp, or has little loss, is the plasmon at 16.56 eV.", "Up to 8 eV, the mean ε₂ of the transitions between bands has a local peak of 30 at 2.2 eV. For light polarised across c, the ε₂ of the transitions between bands is already over 1 at 0.3 eV, the lowest energy that is looked at, so no onset is given. A clear window, in which it stays under 1 just above the plasmon, is looked for only where the plasmon lies under 5 eV.", "Between 0.5 and 5 eV, a small sphere of it in water absorbs with its most prominent peak at 0.96 eV, where its cross-section for each volume is 4.6 μm² per μm³ and ε is −0.47 + 21i for the polarisation that absorbs most. By 5 eV that cross-section has risen further, to 37. The sphere's plasmon needs ε₁ near −3.5 and a small ε₂.", "From 3.44 eV to 3.63 eV, ε₁ is negative for one polarisation and positive for another, and that is the widest of several such stretches. But to count as hyperbolic it has to be larger in size than ε₂ in both, and no such range is 0.05 eV wide. Within that stretch it comes nearest at 3.52 eV, where ε is 1.0 + 21i across c and −1.2 + 23i along c."]}, "run_times": {"this_property": ["r²SCAN single point with independent-particle optics (6 atoms, 968 k-points, 484-point k-mesh for the optics, 102 bands, k·p interpolation between the k-points, spin-polarised): 1.9 min on 4 vCPUs (AMD EPYC)."]}}